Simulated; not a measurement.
{"formula": "Ag6Zn6Ga", "space_group": "P6/mmm", "property": "optical response and colour of a metal", "method": {"name": "r²SCAN", "program": "dft", "known_error": "In our tests on 21 metals, its reflectance near 633 nm missed the measured one by 4 percentage points in the median, but by 19 to 28 in copper, TiN and AuAl₂, and in an earlier test by 38 in VN."}, "notes": ["The spectrum is that of independent particles, without local fields or spin–orbit coupling. The free electrons' damping isn't calculated, but taken as 0.1 eV. The transitions between bands are smeared by 0.1 eV, and their lifetimes, which would smooth peaks and dips, are left out.", "A reflectance is a flat surface's at normal incidence, and the colour is that of its mirror reflection in daylight. They and ε are means over polarisations. The film is free-standing and has that mean ε, and the sunlight is AM1.5G. The sphere is far smaller than the wavelength, and a value for a range is a mean over photon energy.", "r²SCAN puts the filled d bands of Ag too high, so any transitions from them begin too low, in a true metal by some tenths of an eV.", "The lowest plasmon is taken as the first energy at which ε₁ rises through zero with an ε₂ under 2, or under 5 if that zero is sharp. The strongest peak of energy loss can lie far higher. Over 8 eV ε₁ often grazes zero, so the plasmon can be many eV wide, and another zero could have counted. Its energy hasn't been tested against measurement."], "values": {"unscreened_plasma_energy_of_free_electrons_eV": 5.68, "least_unscreened_plasma_energy_over_polarisations_eV": 5.58, "polarisation_of_plasmon_and_onset": "none, as they are those of the mean ε", "lowest_plasmon_eV": 10.13, "interband_onset_eV": null, "reflectance_percent": {"450 nm": 75, "550 nm": 73, "633 nm": 78, "650 nm": 78}, "permittivity_at_633_nm": {"ε1": -23, "ε2": 21}, "interband_ε2": {"0.5 eV": 79, "0.75 eV": 75, "1 eV": 71, "1.25 eV": 51, "1.5 eV": 41, "2 eV": 20, "3 eV": 8.7, "5 eV": 3.4}, "plasmonic_quality_−ε1/ε2_at_633_nm": 1.1, "colour_CIELAB": {"L*": 89, "a*": 2, "b*": 0, "C*": 2}, "sunlight_absorbed_by_an_opaque_piece_percent": 23, "daylight_through_a_10_nm_film_percent": 19, "width_of_hyperbolic_range_eV": 0.0, "absorption_of_a_small_sphere_in_water_um2_per_um3": {"400 to 700 nm": 11, "700 to 1350 nm": 2.4}, "mean_interband_ε2_from_800_to_2500_nm": 64}, "structure": {"cell": {"a": 5.09, "c": 9.41}, "sites": [["Ag", "2c", "1/3", "2/3", 0], ["Ag", "2d", "1/3", "2/3", 0.5], ["Ag", "2e", 0, 0, 0.3557], ["Zn", "6i", 0.5, 0, 0.2473], ["Ga", "1a", 0, 0, 0]], "relaxed_in": "r²SCAN", "starting_structure": "a calculated one from the Alexandria database"}, "ground_state": {"method": "r²SCAN", "program": "dft", "energy_above_hull_meV_per_atom": 57, "magnetic_order": "none"}, "notes_on_the_results": {"notes": ["The free electrons' plasma energy is 5.68 eV (5.6 across c and 5.9 along c). With the transitions between bands, the lowest plasmon lies at 10.13 eV, where the mean ε₁ rises through zero and ε₂, with the free electrons' part, is 1.4.", "The mean ε₂ of the transitions between bands is already over 1 at 0.3 eV, the lowest energy that is looked at, so no onset is given. A clear window, in which it stays under 1 just above the plasmon, is looked for only where the plasmon lies under 5 eV.", "At 633 nm, depending on the polarisation, it reflects 79% across c and 75% along c, a contrast of 3 points by the unrounded values.", "The absorption of a small sphere of it in water has no strong, clear peak between 0.5 and 5 eV, but rises to 155 μm² per μm³ by 5 eV. The sphere's plasmon needs ε₁ near −3.5 and a small ε₂."]}, "run_times": {"this_property": ["r²SCAN single point with independent-particle optics (13 atoms, 405 k-points, 165 bands, k·p interpolation between the k-points): 3.4 min on 4 vCPUs (Intel Xeon)."]}}